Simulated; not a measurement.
{"material": "P6₃/mmc PdTe(0001) on P4/nmm ZrSiSe(001)", "family": "joints between two conductors", "design": {"substrate": "ZrSiSe", "film": "PdTe", "fit": 1}, "method": "One abrupt interface between two stoichiometric slabs in vacuum, at 0 K, with the film strained to the substrate. Indices are on the axes of each space group's standard setting. Each crystal was relaxed beforehand in r²SCAN+rVV10 in VASP. The learned potential PET-MAD ranked its faces and endings, and with D3 chose the arrangement, and but for magnetic metals and some other magnets set the film's thinning and inner displacements and each slab's far face, which DFT holds as they are. r²SCAN+rVV10 in our DFT code (PAW, 480 eV, dipole correction) relaxed up to 6 Å on each side of the interface, and the same atoms of each slab alone, for up to three pairs of endings. The values are those of the pair with the highest work of separation less the cost of its two cuts, which is the potential's less what the bare slabs gain in DFT.", "check_against_measurements": {"summary": "The works were compared with published values for 30 pairs. The 6 pairs of solid elements, whose values rest on estimated surface energies, were 0.27 J/m² off (root mean square), but the 24 of a metal on a carbide, nitride or boride, mostly measured as liquid drops and then raised by 28% (the median by which the solid metals' calculated surface energies exceed their liquids' measured surface tensions), were 1.3 J/m² too high on average, and their differences hardly beat predicting none (1.15 against 1.26 J/m²). The work functions of 41 faces, nearly all of elements, were 0.31 eV off, and 0.11 eV too low on average. Works between other compounds, and the distance, are unchecked. About a fifth of the library was added after this comparison: most of its magnets, ordered alloys and semimetals, every crystal of over 24 atoms, and those with Pr, Nd or a noble gas.", "properties": {"work of separation": {"bar": "missed, with an error in a change of 1.18 J/m², against a bar of 0.45 and 1.44 for predicting no change", "least_change_taken_as_resolved": "1.45 J/m²"}, "contact potential": {"bar": "missed, with an error in a change of 0.41 eV, against a bar of 0.30 and 0.82 for predicting no change", "least_change_taken_as_resolved": "0.45 eV"}}}, "warnings": ["Nothing tests how far the two crystals would react in time, or whether this interface could be grown. Other faces, endings or oxygen contents can give very different values."], "caution": "Some of these results are doubtful; see the notes after them.", "substrate": {"formula": "ZrSiSe", "space_group": "P4/nmm", "lattice_lengths_A": [3.61, 3.61, 8.538], "face": "(001)", "cells_in_the_ending": 1, "outer_planes_before_relaxing": "Se, Zr at 1.0 Å", "on_the_relaxed_bare_face": "each element's outermost atom lies at a depth of 0.0 Å for Se, 1.1 Å for Zr and 3.3 Å for Si", "bare_work_function_eV": 4.9}, "film": {"formula": "PdTe", "space_group": "P6_3/mmc", "lattice_lengths_A": [4.17, 4.17, 5.708], "face": "(0001)", "cells_in_the_ending": 1, "outer_planes_before_relaxing": "Pd, Te at 1.4 Å, Pd at 2.9 Å", "on_the_relaxed_bare_face": "each element's outermost atom lies at a depth of 0.0 Å for Te and 1.1 Å for Pd", "note": "The lattice lengths are the unstrained crystal's, and the bare levels the strained film's.", "bare_work_function_eV": 4.89}, "fit": "7 cells of PdTe(0001) on 8 of ZrSiSe(001), with [1-100] along [100], in 104.2 Å² and 166 atoms; the film is strained by −0.1% and −1.1% in the plane and +1.2% along its normal", "values": {"work_of_separation_J_per_m2": 0.26, "shortest_distance_across_A": 2.42, "contact_potential_eV": -0.01}, "standard_errors": {}, "definitions": {"work_of_separation_J_per_m2": "The energy to part the interface into two relaxed slabs, with the film still strained.", "shortest_distance_across_A": "The shortest distance between an atom of the substrate and one of the film.", "contact_potential_eV": "The film's work function less the substrate's, on the bare faces that join."}, "search": ["the learned potential PET-MAD, with D3's dispersion, relaxed 32 placings of 2 pairs of endings, and has a work of separation of 0.49 J/m² for this one", "ZrSiSe ends, before relaxing and in one cell of its face, in Se, Zr at 1.0 Å", "PdTe ends, before relaxing and in one cell of its face, in Pd, Te at 1.4 Å, Pd at 2.9 Å"], "other_endings": ["in the same DFT with PdTe ending in Te, Pd at 1.4 Å, Te at 2.9 Å, which ranks 0.03 J/m² behind: contact potential −0.01 eV and work of separation 0.41 J/m², with a bare work function of 4.89 eV for PdTe and Te–Se nearest across (its joined cell's furthest atom, of Te, moved 0.29 Å)"], "bonding": "shortest distance across 2.42 Å (Pd–Se, the film's atom first); contacts within 1.17 times their covalent radii and 0.7 Å of both atoms' shortest: Pd–Se 9.6 per nm² at 2.42–3.03 Å, Pd–Zr 1.0 per nm² at 3.27 Å", "structure": {"cell_A": [[-7.219, 0.0, 0.0], [-3.61, -14.438, 0.0], [0.0, 0.0, 43.2]], "symbols": "Se Zr Si Si Zr Se Se Zr Si Si Zr Se Se Zr Si Si Zr Se Se Zr Si Si Zr Se Se Zr Si Si Zr Se Se Zr Si Si Zr Se Se Zr Si Si Zr Se Se Zr Si Si Zr Se Se Zr Si Si Zr Se Se Zr Si Si Zr Se Se Zr Si Si Zr Se Se Zr Si Si Zr Se Se Zr Si Si Zr Se Se Zr Si Si Zr Se Se Zr Si Si Zr Se Se Zr Si Si Zr Se Te Pd Te Pd Te Pd Te Pd Te Pd Te Pd Te Pd Te Pd Te Pd Te Pd Te Pd Te Pd Te Pd Te Pd Te Pd Te Pd Te Pd Te Pd Te Pd Te Pd Te Pd Te Pd Te Pd Te Pd Te Pd Te Pd Te Pd Te Pd Te Pd Te Pd Te Pd Te Pd Te Pd Te Pd Te Pd", "substrate_atoms": 96, "positions_from_the_learned_potential_A": [[-5.42, -10.83, 6.7], [-7.22, -9.02, 7.83], [-7.22, -10.83, 9.98], [-5.42, -9.02, 9.98], [-5.41, -10.83, 12.13], [-7.22, -9.02, 13.16], [-5.41, -10.83, 15.32], [-7.22, -9.02, 16.36], [-7.22, -10.83, 18.5], [-5.41, -9.02, 18.5], [-5.39, -10.83, 20.64], [-7.22, -9.03, 21.65], [-5.42, -7.22, 6.7], [-7.22, -5.41, 7.83], [-7.22, -7.22, 9.98], [-5.42, -5.42, 9.98], [-5.41, -7.22, 12.13], [-7.22, -5.41, 13.16], [-5.41, -7.22, 15.32], [-7.22, -5.41, 16.36], [-7.22, -7.22, 18.5], [-5.42, -5.42, 18.5], [-5.39, -7.22, 20.64], [-7.23, -5.42, 21.68], [-5.42, -3.61, 6.7], [-7.22, -1.8, 7.83], [-7.22, -3.61, 9.98], [-5.42, -1.81, 9.98], [-5.41, -3.61, 12.13], [-7.22, -1.8, 13.16], [-5.41, -3.61, 15.32], [-7.22, -1.8, 16.36], [-7.22, -3.61, 18.5], [-5.42, -1.8, 18.5], [-5.4, -3.6, 20.64], [-7.22, -1.79, 21.72], [-9.03, -10.83, 6.7], [-3.61, -9.02, 7.83], [-3.61, -10.83, 9.98], [-9.03, -9.02, 9.98], [-9.02, -10.83, 12.13], [-3.61, -9.02, 13.16], [-9.02, -10.83, 15.32], [-3.61, -9.02, 16.36], [-3.62, -10.83, 18.5], [-9.03, -9.03, 18.5], [-9.04, -10.83, 20.62], [-3.64, -9.03, 21.79], [-1.81, -7.22, 6.7], [-3.61, -5.41, 7.83], [-3.61, -7.22, 9.98], [-1.81, -5.42, 9.98], [-1.8, -7.22, 12.13], [-3.61, -5.41, 13.16], [-1.8, -7.22, 15.32], [-3.61, -5.41, 16.36], [-3.61, -7.22, 18.5], [-1.81, -5.42, 18.5], [-9.03, -7.24, 20.63], [-3.62, -5.44, 21.72], [-1.81, -3.61, 6.7], [-3.61, -1.8, 7.83], [-3.61, -3.61, 9.98], [-1.81, -1.81, 9.98], [-1.8, -3.61, 12.13], [-3.61, -1.8, 13.16], [-1.8, -3.61, 15.32], [-3.61, -1.8, 16.36], [-3.61, -3.61, 18.5], [-1.8, -1.8, 18.51], [-1.79, -3.62, 20.64], [-3.62, -1.8, 21.68], [-5.42, -14.44, 6.7], [-7.22, -12.63, 7.83], [-7.22, -14.44, 9.98], [-5.42, -12.63, 9.98], [-1.8, 0.0, 12.13], [-7.22, -12.63, 13.16], [-1.8, 0.0, 15.32], [-7.22, -12.63, 16.36], [-3.61, -0.0, 18.5], [-5.41, -12.63, 18.5], [-1.78, -0.0, 20.64], [-7.22, -12.63, 21.65], [-9.03, -14.44, 6.7], [-3.61, -12.63, 7.83], [-3.61, -14.44, 9.98], [-9.03, -12.63, 9.98], [-5.41, 0.0, 12.13], [-3.61, -12.63, 13.16], [-5.41, 0.0, 15.32], [-3.61, -12.63, 16.36], [-3.61, -14.43, 18.5], [-9.03, -12.63, 18.5], [-9.03, -14.42, 20.63], [-3.63, -12.63, 21.78], [-1.79, -2.6, 36.5], [-0.58, -0.53, 35.22], [-2.98, -0.53, 33.79], [-0.58, -0.53, 32.33], [-1.78, -2.59, 30.89], [-0.58, -0.53, 29.45], [-2.98, -0.53, 28.0], [-0.6, -0.52, 26.54], [-1.81, -2.52, 25.05], [-0.6, -0.37, 23.68], [-5.4, -4.66, 36.5], [-4.19, -2.6, 35.22], [-6.59, -2.6, 33.79], [-4.19, -2.59, 32.33], [-5.39, -4.65, 30.89], [-4.19, -2.59, 29.45], [-6.6, -2.59, 27.99], [-4.19, -2.62, 26.6], [-5.42, -4.74, 25.04], [-4.23, -2.69, 23.87], [-5.4, -8.78, 36.5], [-4.19, -6.72, 35.22], [-6.59, -6.72, 33.79], [-4.19, -6.72, 32.33], [-5.39, -8.78, 30.89], [-4.19, -6.72, 29.45], [-6.59, -6.72, 28.0], [-4.21, -6.74, 26.54], [-5.46, -8.82, 25.04], [-4.22, -6.89, 23.67], [-1.79, -6.72, 36.5], [-7.8, -4.66, 35.22], [-2.98, -4.66, 33.79], [-7.8, -4.66, 32.33], [-1.78, -6.72, 30.89], [-7.8, -4.65, 29.45], [-2.99, -4.66, 27.99], [-7.8, -4.64, 26.6], [-1.83, -6.68, 25.12], [-7.85, -4.58, 23.87], [-5.4, -12.91, 36.5], [-4.19, -10.85, 35.22], [-6.59, -10.85, 33.79], [-4.19, -10.84, 32.33], [-5.39, -12.9, 30.89], [-4.19, -10.84, 29.45], [-6.59, -10.85, 28.01], [-4.21, -10.85, 26.53], [-5.45, -12.87, 25.05], [-4.23, -10.84, 23.62], [-9.01, -10.85, 36.5], [-7.8, -8.78, 35.22], [-2.98, -8.78, 33.79], [-7.8, -8.78, 32.33], [-9.0, -10.84, 30.89], [-7.8, -8.78, 29.45], [-3.02, -8.78, 27.99], [-7.85, -8.77, 26.63], [-9.06, -10.85, 25.13], [-7.9, -8.75, 23.94], [-5.4, -0.53, 36.5], [-7.8, -12.91, 35.22], [-10.2, -12.91, 33.79], [-7.8, -12.91, 32.33], [-5.39, -0.53, 30.89], [-7.8, -12.9, 29.45], [-10.24, -12.91, 28.0], [-7.85, -12.93, 26.64], [-5.43, -0.58, 25.12], [-7.88, -12.95, 23.95]], "relaxed_positions_A": [[-5.42, -10.83, 6.7], [-7.22, -9.02, 7.83], [-7.22, -10.83, 9.98], [-5.42, -9.02, 9.98], [-5.41, -10.83, 12.13], [-7.22, -9.02, 13.16], [-5.41, -10.83, 15.32], [-7.22, -9.02, 16.36], [-7.22, -10.83, 18.51], [-5.42, -9.02, 18.52], [-5.39, -10.83, 20.66], [-7.24, -9.04, 21.66], [-5.42, -7.22, 6.7], [-7.22, -5.41, 7.83], [-7.22, -7.22, 9.98], [-5.42, -5.42, 9.98], [-5.41, -7.22, 12.13], [-7.22, -5.41, 13.16], [-5.41, -7.22, 15.32], [-7.22, -5.41, 16.36], [-7.22, -7.22, 18.51], [-5.42, -5.41, 18.52], [-5.4, -7.22, 20.67], [-7.23, -5.41, 21.71], [-5.42, -3.61, 6.7], [-7.22, -1.8, 7.83], [-7.22, -3.61, 9.98], [-5.42, -1.81, 9.98], [-5.41, -3.61, 12.13], [-7.22, -1.8, 13.16], [-5.41, -3.61, 15.32], [-7.22, -1.8, 16.36], [-7.22, -3.61, 18.52], [-5.42, -1.8, 18.52], [-5.4, -3.59, 20.67], [-7.23, -1.77, 21.76], [-9.03, -10.83, 6.7], [-3.61, -9.02, 7.83], [-3.61, -10.83, 9.98], [-9.03, -9.02, 9.98], [-9.02, -10.83, 12.13], [-3.61, -9.02, 13.16], [-9.02, -10.83, 15.32], [-3.61, -9.02, 16.36], [-3.61, -10.83, 18.51], [-9.03, -9.02, 18.51], [-9.05, -10.83, 20.63], [-3.64, -9.05, 21.8], [-1.81, -7.22, 6.7], [-3.61, -5.41, 7.83], [-3.61, -7.22, 9.98], [-1.81, -5.42, 9.98], [-1.8, -7.22, 12.13], [-3.61, -5.41, 13.16], [-1.8, -7.22, 15.32], [-3.61, -5.41, 16.36], [-3.61, -7.22, 18.52], [-1.81, -5.41, 18.52], [-9.03, -7.24, 20.65], [-3.62, -5.45, 21.76], [-1.81, -3.61, 6.7], [-3.61, -1.8, 7.83], [-3.61, -3.61, 9.98], [-1.81, -1.81, 9.98], [-1.8, -3.61, 12.13], [-3.61, -1.8, 13.16], [-1.8, -3.61, 15.32], [-3.61, -1.8, 16.36], [-3.61, -3.61, 18.52], [-1.81, -1.8, 18.52], [-1.8, -3.62, 20.68], [-3.62, -1.81, 21.72], [-5.42, -14.44, 6.7], [-7.22, -12.63, 7.83], [-7.22, -14.44, 9.98], [-5.42, -12.63, 9.98], [-1.8, 0.0, 12.13], [-7.22, -12.63, 13.16], [-1.8, 0.0, 15.32], [-7.22, -12.63, 16.36], [-3.61, -0.0, 18.52], [-5.42, -12.63, 18.52], [-1.79, 0.0, 20.67], [-7.24, -12.62, 21.66], [-9.03, -14.44, 6.7], [-3.61, -12.63, 7.83], [-3.61, -14.44, 9.98], [-9.03, -12.63, 9.98], [-5.41, 0.0, 12.13], [-3.61, -12.63, 13.16], [-5.41, 0.0, 15.32], [-3.61, -12.63, 16.36], [-3.61, -14.44, 18.52], [-9.03, -12.63, 18.51], [-9.03, -14.42, 20.65], [-3.63, -12.61, 21.8], [-1.72, -2.61, 36.54], [-0.51, -0.54, 35.26], [-2.91, -0.54, 33.84], [-0.51, -0.54, 32.37], [-1.72, -2.6, 30.93], [-0.51, -0.54, 29.49], [-2.94, -0.54, 28.08], [-0.53, -0.5, 26.61], [-1.82, -2.51, 25.16], [-0.6, -0.39, 23.78], [-5.33, -4.67, 36.54], [-4.12, -2.61, 35.26], [-6.52, -2.61, 33.84], [-4.12, -2.6, 32.37], [-5.32, -4.66, 30.93], [-4.12, -2.6, 29.49], [-6.56, -2.6, 28.05], [-4.17, -2.64, 26.64], [-5.43, -4.76, 25.13], [-4.24, -2.76, 23.89], [-5.33, -8.79, 36.54], [-4.12, -6.73, 35.26], [-6.52, -6.73, 33.84], [-4.12, -6.73, 32.37], [-5.32, -8.79, 30.93], [-4.12, -6.72, 29.49], [-6.55, -6.72, 28.07], [-4.15, -6.75, 26.61], [-5.39, -8.84, 25.15], [-4.21, -6.88, 23.76], [-1.72, -6.73, 36.54], [-7.73, -4.67, 35.26], [-2.91, -4.67, 33.84], [-7.73, -4.67, 32.37], [-1.72, -6.72, 30.93], [-7.73, -4.66, 29.49], [-2.95, -4.66, 28.05], [-7.78, -4.61, 26.64], [-1.8, -6.66, 25.17], [-7.87, -4.49, 23.89], [-5.33, -12.92, 36.54], [-4.12, -10.86, 35.26], [-6.52, -10.86, 33.84], [-4.12, -10.85, 32.37], [-5.32, -12.91, 30.93], [-4.12, -10.85, 29.49], [-6.54, -10.85, 28.08], [-4.09, -10.85, 26.59], [-5.38, -12.86, 25.15], [-4.17, -10.84, 23.69], [-8.94, -10.86, 36.54], [-7.73, -8.79, 35.26], [-2.91, -8.79, 33.84], [-7.73, -8.79, 32.37], [-8.93, -10.85, 30.93], [-7.73, -8.79, 29.49], [-2.96, -8.79, 28.04], [-7.79, -8.77, 26.67], [-8.96, -10.85, 25.15], [-7.8, -8.67, 23.98], [-5.33, -0.54, 36.54], [-7.73, -12.92, 35.26], [-10.13, -12.92, 33.84], [-7.73, -12.92, 32.37], [-5.32, -0.54, 30.93], [-7.73, -12.91, 29.49], [-10.17, -12.91, 28.04], [-7.79, -12.92, 26.67], [-5.41, -0.61, 25.16], [-7.79, -13.03, 23.98]], "largest_force_eV_per_A": 0.027}, "notes_on_the_results": {"warnings": ["ZrSiSe has few states at its Fermi level, which its faces, strain or doping can therefore move, and it's calculated without spin–orbit coupling.", "Alone, the slab of PdTe has rearranged, moving an atom of Pd by 2.9 Å. Its bare levels are that slab's, and the work is measured against it."]}, "run_times": ["structure search with the learned potential PET-MAD and D3 (166 atoms): 277 s on 16 vCPUs (AMD EPYC).", "r²SCAN+rVV10 relaxation of a slab in our DFT code, 5 runs (70 to 166 atoms): 169 to 375 s each on 16 vCPUs (AMD EPYC, Intel Xeon).", "r²SCAN+rVV10 single point of a slab in our DFT code, 2 runs (166 atoms): 425 to 700 s each on 60 vCPUs (AMD EPYC).", "r²SCAN+rVV10 single point of a slab in our DFT code, 3 runs (70 to 96 atoms): 119 to 170 s each on 16 vCPUs (AMD EPYC)."]}